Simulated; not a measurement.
{"formula": "CuAuGa2Te4", "space_group": "I-4", "property": "electric field gradients and quadrupole couplings", "method": {"name": "r²SCAN+rVV10", "program": "dft", "known_error": "These runs use's own PAW data, which differ from the ground state's."}, "notes": ["The gradients are for atoms at rest. Vzz is the tensor's principal value of largest size. A coupling is the size of eQVzz/h, for the isotope's tabulated quadrupole moment Q (Stone, IAEA, INDC(NDS)-0833, 2021). A site's number counts its element's sites in the structure's order.", "Spin–orbit coupling is left out, which can move the gradients at and beside Au and Te. In our tests it moved some heavy elements' by next to nothing, and Bi's in Bi₂Se₃ by over half.", "The remaining notes are on the crystal's structure and ground state.", "The ground state's two gaps alone don't show whether spin–orbit coupling has inverted the bands.", "r²SCAN+rVV10 puts Cu's and Ag's filled d levels too high, so such a compound's gap is typically 0.6 to 1.1 eV too narrow, and can close.", "With spin–orbit coupling a gap in r²SCAN+rVV10 is usually too narrow, unless the bands are inverted, so it needn't be nearer the real one than the gap without."], "values": {"sites": {"Cu": {"Vzz_1e21_V_per_m2": 0.74, "asymmetry": 0.0, "isotope": "63Cu", "quadrupole_coupling_size_MHz": 3.93, "highest_NQR_line_MHz": 1.97}, "Au": {"Vzz_1e21_V_per_m2": 0.78, "asymmetry": 0.0, "Vzz_axis": "along c", "isotope": "197Au", "quadrupole_coupling_size_MHz": 10.3, "highest_NQR_line_MHz": 5.13}, "Ga1": {"Vzz_1e21_V_per_m2": 0.75, "asymmetry": 0.0, "isotope": "69Ga", "quadrupole_coupling_size_MHz": 3.09, "highest_NQR_line_MHz": 1.54}, "Ga2": {"Vzz_1e21_V_per_m2": -1.04, "asymmetry": 0.0, "isotope": "69Ga", "quadrupole_coupling_size_MHz": 4.31, "highest_NQR_line_MHz": 2.16}, "Te": {"Vzz_1e21_V_per_m2": -23.1, "asymmetry": 0.8}}}, "structure": {"cell": {"a": 6.107, "c": 12.09}, "sites": [["Cu", "2a", 0, 0, 0], ["Au", "2c", 0, 0.5, 0.25], ["Ga", "2b", 0, 0, 0.5], ["Ga", "2d", 0, 0.5, 0.75], ["Te", "8g", 0.2388, 0.2494, 0.8797]], "relaxed_in": "r²SCAN+rVV10", "starting_structure": "a calculated one from the Open Quantum Materials Database"}, "ground_state": {"method": "r²SCAN+rVV10", "program": "dft", "energy_above_hull_meV_per_atom": 22, "magnetic_order": "none"}, "notes_on_the_results": {"notes": ["By Löwdin's projections in the DFT code, Au's d orbitals hold 9.80 electrons, and dxy + dx²−y² − (dxz + dyz)/2 − dz² is 0.00, with z along the axis of Vzz. These counts move charge from anions to cations, so they compare only between sites with like neighbours, and to about 0.03 electron. A positive imbalance makes Vzz more positive, but uneven p orbitals, which aren't counted, often outweigh it.", "The gradient at Au is less sure than the known error says. Those of linear gold(I) were 11 to 38% too small, and those of square-planar gold(III) up to 1.9 mm/s off, most of all where the measured one is near zero."]}, "run_times": {"this_property": ["r²SCAN+rVV10 single point with electric field gradients (8 atoms, 200 k-points): 31 s on 4 vCPUs (Intel Xeon).", "r²SCAN+rVV10 single point (8 atoms, 200 k-points): 43 s on 4 vCPUs (AMD EPYC).", "Together these used 4.9 vCPU-minutes."]}}